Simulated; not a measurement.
{"formula": "CsLi2NbS4", "space_group": "I-42m", "property": "band gap", "method": {"name": "HSE06, without phonons or spin–orbit coupling, but for the values that name the coupling", "program": "dft", "known_error": "In our tests on 150 semiconductors to which it gave 1 to 4 eV, HSE06 missed the measured gap by 0.3 eV on average, and was up to about 1 eV too narrow in ionic ones."}, "notes": ["Coordinates of k are in the reciprocal axes of the conventional cell."], "structure": {"cell": {"a": 6.831, "c": 8.849}, "sites": [["Cs", "2a", 0, 0, 0], ["Li", "4d", 0, 0.5, 0.25], ["Nb", "2b", 0, 0, 0.5], ["S", "8i", 0.1884, 0.1884, 0.3441]], "relaxed_in": "r²SCAN+rVV10", "starting_structure": "a calculated one from the Alexandria database"}, "values": {"band_gap_eV": 3.0, "gap_type": "indirect", "valence_top_at": "zone-boundary point k = (0.5, 0.5, 0)", "conduction_bottom_at": "zone-boundary point k = (0, 0, 1)", "least_direct_gap_eV": 3.06, "least_direct_gap_at": "zone-boundary point k = (0, 0, 1)", "band_gap_with_spin_orbit_eV": 3.0}, "ground_state": {"method": "r²SCAN+rVV10", "program": "dft", "energy_above_hull_meV_per_atom": 80, "band_gap_eV": 2.35, "magnetic_order": "none"}, "notes_on_the_results": {"notes": ["Spin–orbit coupling doesn't change the gap in r²SCAN on this structure, and so is taken not to change HSE06's."]}, "run_times": {"this_property": ["HSE06 single point with band energies (8 atoms, 75 k-points, bands at 5 k-points): 17 s on 16 vCPUs (Intel Xeon).", "r²SCAN single point, 2 runs (8 atoms): 8 s (75 k-points) and 12 s (192 k-points) on 4 vCPUs (Intel Xeon).", "r²SCAN single point with band energies, 2 runs (8 atoms, 75 k-points): 7 s (bands at 22 k-points) and 12 s (bands at 59 k-points) on 4 vCPUs (Intel Xeon).", "r²SCAN+SOC single point with band energies (8 atoms, 75 k-points, with a search for the band edges over many further k-points): 22 s on 16 vCPUs (Intel Xeon).", "Together these used 13 vCPU-minutes.", "Of these, the runs added for a study of the band edges with spin–orbit coupling (methods run: r²SCAN, r²SCAN+SOC) used 8.5 vCPU-minutes.", "A calculation may also rest on runs that weren't added for it."]}}